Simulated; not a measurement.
{"material": "amorphous Sc₀.₉Lu₀.₁O₁.₅ on GaN", "family": "amorphous insulators on GaN and silicon carbide", "design": {"channel": "GaN", "host": "Sc", "guest": "Lu", "share": 0.1, "nitrogen": 0}, "what": "one periodic stack of amorphous Sc₀.₉Lu₀.₁O₁.₅ and GaN(0001), with two interfaces", "formula": "Ga120Lu4Sc40H18N120O75", "method": "Quenched from the melt with the learned potential PET-MAD, and partly relaxed in r²SCAN with the channel's inner planes held. The barriers use this stack's line-up, HSE06 edges for the channel, and dielectric-dependent PBE0 edges for the vibrating glass. The channel is two mirrored halves, whose backs are capped with hydrogen and face each other across a gap.", "check_against_measurements": {"summary": "Barriers for holes were compared with 18 photoemission values from three groups, mostly of simple oxides on GaN. A change of insulator within one group's values was 0.63 eV off, against 1.03 eV for predicting no change, but among the metal oxides alone it was hardly better than predicting no change. Barriers for electrons failed the same check (1.6 eV off, no better than no change), and oxynitrides, the interface's own dipole and the other properties are unchecked.", "properties": {"barrier for holes": {"bar": "missed, with an error in a change of 0.63 eV, where 0.5 was allowed and predicting no change gives 1.03", "least_change_taken_as_resolved": "0.65 eV"}}, "failed": {"barrier for electrons": "an error in a change of 1.63 eV, against a bar of 0.50 and 1.60 for predicting no change"}}, "known_limit": "Against 12 measured cases on GaN and SiC, ten of this method's conduction edges were within about 0.8 eV, as often high as low. MgO's was about 3 eV too low, and that of an oxide of Al and Ti 1.5 eV too high. So a change in the barrier for electrons between insulators was no better than predicting none.", "caveats": ["By our own rule, a cell is partly crystallised if its cations' strongest Bragg peak is over half a perfect crystal's. Glassy ones have 0.15 to 0.4 of it, and some lie between.", "The hybrid's gaps of these glasses can miss those of real films by about 2 eV either way. Silica's is 9.9 eV against a measured 8.9 (Afanas'ev and Stesmans, 2000), and MgO's barriers on GaN are 2.3 eV for holes and 0.1 for electrons, against a measured 1.2 and 2.8 (Supardan and colleagues, 2019)."], "quench_ps": 13.8, "partly_crystallised": false, "strongest_bragg_peak_of_the_cations": 0.281, "barriers_ev": {"electrons": 1.298, "holes": 1.435}, "r2scan_gap_at_one_k_point_ev": 2.375, "largest_force_left_ev_angstrom": 0.069, "structure_from_learned_potential": {"lattice_angstrom": [[9.567, 5.524, 0.0], [-9.567, 5.524, 0.0], [0.0, 0.0, 47.231]], "sites_fractional": [["Ga", 0.0012, 0.5058, 0.5927], ["Ga", 0.1706, 0.8358, 0.5944], ["Ga", 0.0038, 0.0023, 0.5929], ["Ga", 0.1709, 0.3379, 0.5935], ["Ga", 0.3348, 0.6691, 0.5952], ["Ga", 0.3374, 0.1722, 0.5931], ["Ga", 0.5005, 0.5047, 0.5939], ["Ga", 0.6667, 0.8384, 0.5941], ["Ga", 0.5009, 0.0038, 0.5952], ["Ga", 0.6699, 0.3387, 0.5946], ["Ga", 0.8347, 0.6712, 0.5932], ["Ga", 0.8345, 0.1707, 0.593], ["N", 0.1705, 0.6698, 0.5805], ["N", 0.3371, 0.005, 0.5802], ["N", 0.1696, 0.1713, 0.58], ["N", 0.3357, 0.5044, 0.5801], ["N", 0.4999, 0.8366, 0.5809], ["N", 0.5039, 0.3396, 0.5806], ["N", 0.6664, 0.6713, 0.5805], ["N", 0.8353, 0.0032, 0.5806], ["N", 0.6678, 0.171, 0.5807], ["N", 0.8332, 0.5035, 0.5798], ["N", 0.0026, 0.8351, 0.58], ["N", 0.0023, 0.3368, 0.5803], ["Ga", 0.1678, 0.6674, 0.5393], ["Ga", 0.3341, 0.0005, 0.5392], ["Ga", 0.1672, 0.1674, 0.5389], ["Ga", 0.3338, 0.501, 0.5391], ["Ga", 0.4997, 0.8337, 0.5395], ["Ga", 0.5009, 0.3343, 0.5392], ["Ga", 0.6664, 0.6673, 0.5392], ["Ga", 0.8334, 0.0001, 0.5391], ["Ga", 0.6662, 0.167, 0.5394], ["Ga", 0.8328, 0.5001, 0.5389], ["Ga", 0.0005, 0.8332, 0.539], ["Ga", 0.0004, 0.3337, 0.539], ["N", 0.0, 0.5, 0.5255], ["N", 0.1667, 0.8333, 0.5255], ["N", 0.0, 0.0, 0.5255], ["N", 0.1667, 0.3333, 0.5255], ["N", 0.3333, 0.6667, 0.5255], ["N", 0.3333, 0.1667, 0.5255], ["N", 0.5, 0.5, 0.5255], ["N", 0.6667, 0.8333, 0.5255], ["N", 0.5, 0.0, 0.5255], ["N", 0.6667, 0.3333, 0.5255], ["N", 0.8333, 0.6667, 0.5255], ["N", 0.8333, 0.1667, 0.5255], ["Ga", 0.0, 0.5, 0.4841], ["Ga", 0.1667, 0.8333, 0.4841], ["Ga", 0.0, 0.0, 0.4841], ["Ga", 0.1667, 0.3333, 0.4841], ["Ga", 0.3333, 0.6667, 0.4841], ["Ga", 0.3333, 0.1667, 0.4841], ["Ga", 0.5, 0.5, 0.4841], ["Ga", 0.6667, 0.8333, 0.4841], ["Ga", 0.5, 0.0, 0.4841], ["Ga", 0.6667, 0.3333, 0.4841], ["Ga", 0.8333, 0.6667, 0.4841], ["Ga", 0.8333, 0.1667, 0.4841], ["N", 0.1667, 0.6667, 0.4705], ["N", 0.3333, 1.0, 0.4705], ["N", 0.1667, 0.1667, 0.4705], ["N", 0.3333, 0.5, 0.4705], ["N", 0.5, 0.8333, 0.4705], ["N", 0.5, 0.3333, 0.4705], ["N", 0.6667, 0.6667, 0.4705], ["N", 0.8333, 1.0, 0.4705], ["N", 0.6667, 0.1667, 0.4705], ["N", 0.8333, 0.5, 0.4705], ["N", 0.0, 0.8333, 0.4705], ["N", 1.0, 0.3333, 0.4705], ["Ga", 0.1667, 0.6667, 0.4291], ["Ga", 0.3333, 1.0, 0.4291], ["Ga", 0.1667, 0.1667, 0.4291], ["Ga", 0.3333, 0.5, 0.4291], ["Ga", 0.5, 0.8333, 0.4291], ["Ga", 0.5, 0.3333, 0.4291], ["Ga", 0.6667, 0.6667, 0.4291], ["Ga", 0.8333, 1.0, 0.4291], ["Ga", 0.6667, 0.1667, 0.4291], ["Ga", 0.8333, 0.5, 0.4291], ["Ga", 0.0, 0.8333, 0.4291], ["Ga", 1.0, 0.3333, 0.4291], ["N", 0.0, 0.5, 0.4155], ["N", 0.1667, 0.8333, 0.4155], ["N", 0.0, 0.0, 0.4155], ["N", 0.1667, 0.3333, 0.4155], ["N", 0.3333, 0.6667, 0.4155], ["N", 0.3333, 0.1667, 0.4155], ["N", 0.5, 0.5, 0.4155], ["N", 0.6667, 0.8333, 0.4155], ["N", 0.5, 0.0, 0.4155], ["N", 0.6667, 0.3333, 0.4155], ["N", 0.8333, 0.6667, 0.4155], ["N", 0.8333, 0.1667, 0.4155], ["Ga", 0.0, 0.5, 0.3741], ["Ga", 0.1667, 0.8333, 0.3741], ["Ga", 0.0, 0.0, 0.3741], ["Ga", 0.1667, 0.3333, 0.3741], ["Ga", 0.3333, 0.6667, 0.3741], ["Ga", 0.3333, 0.1667, 0.3741], ["Ga", 0.5, 0.5, 0.3741], ["Ga", 0.6667, 0.8333, 0.3741], ["Ga", 0.5, 0.0, 0.3741], ["Ga", 0.6667, 0.3333, 0.3741], ["Ga", 0.8333, 0.6667, 0.3741], ["Ga", 0.8333, 0.1667, 0.3741], ["N", 0.1667, 0.6667, 0.3605], ["N", 0.3333, 1.0, 0.3605], ["N", 0.1667, 0.1667, 0.3605], ["N", 0.3333, 0.5, 0.3605], ["N", 0.5, 0.8333, 0.3605], ["N", 0.5, 0.3333, 0.3605], ["N", 0.6667, 0.6667, 0.3605], ["N", 0.8333, 1.0, 0.3605], ["N", 0.6667, 0.1667, 0.3605], ["N", 0.8333, 0.5, 0.3605], ["N", 0.0, 0.8333, 0.3605], ["N", 1.0, 0.3333, 0.3605], ["H", 0.3333, 1.0, 0.3389], ["H", 0.1667, 0.1667, 0.3389], ["H", 0.3333, 0.5, 0.3389], ["H", 0.5, 0.8333, 0.3389], ["H", 0.6667, 0.6667, 0.3389], ["H", 0.6667, 0.1667, 0.3389], ["H", 0.8333, 0.5, 0.3389], ["H", 0.0, 0.8333, 0.3389], ["H", 1.0, 0.3333, 0.3389], ["Ga", 0.0024, 0.501, 0.996], ["Ga", 0.1686, 0.8351, 0.001], ["Ga", 0.0061, 0.0, 0.0005], ["Ga", 0.1697, 0.3335, 0.9994], ["Ga", 0.337, 0.6686, 0.9984], ["Ga", 0.3386, 0.1674, 0.9991], ["Ga", 0.5047, 0.4995, 0.0017], ["Ga", 0.6702, 0.8353, 0.0007], ["Ga", 0.5033, 0.0023, 0.0006], ["Ga", 0.6711, 0.3342, 1.0], ["Ga", 0.8353, 0.669, 0.0018], ["Ga", 0.8369, 0.1685, 0.9987], ["N", 0.169, 0.6657, 0.0122], ["N", 0.3354, 0.0016, 0.0141], ["N", 0.1716, 0.1677, 0.0131], ["N", 0.3357, 0.5016, 0.0126], ["N", 0.5023, 0.8342, 0.0134], ["N", 0.5029, 0.3323, 0.014], ["N", 0.6689, 0.6693, 0.0148], ["N", 0.8383, 0.002, 0.013], ["N", 0.6716, 0.1677, 0.0133], ["N", 0.8382, 0.5011, 0.013], ["N", 0.0033, 0.8348, 0.0146], ["N", 0.003, 0.3353, 0.0125], ["Ga", 0.1665, 0.6655, 0.0541], ["Ga", 0.3336, 0.0006, 0.055], ["Ga", 0.1677, 0.167, 0.0547], ["Ga", 0.3333, 0.5005, 0.0545], ["Ga", 0.4999, 0.8331, 0.0548], ["Ga", 0.5003, 0.3326, 0.0551], ["Ga", 0.6671, 0.6673, 0.0556], ["Ga", 0.8341, 0.0007, 0.0547], ["Ga", 0.6677, 0.1669, 0.0547], ["Ga", 0.8347, 0.4998, 0.0545], ["Ga", 0.0006, 0.8338, 0.0555], ["Ga", 0.0003, 0.334, 0.054], ["N", 0.0, 0.5, 0.0685], ["N", 0.1667, 0.8333, 0.0685], ["N", 0.0, 0.0, 0.0685], ["N", 0.1667, 0.3333, 0.0685], ["N", 0.3333, 0.6667, 0.0685], ["N", 0.3333, 0.1667, 0.0685], ["N", 0.5, 0.5, 0.0685], ["N", 0.6667, 0.8333, 0.0685], ["N", 0.5, 0.0, 0.0685], ["N", 0.6667, 0.3333, 0.0685], ["N", 0.8333, 0.6667, 0.0685], ["N", 0.8333, 0.1667, 0.0685], ["Ga", 0.0, 0.5, 0.11], ["Ga", 0.1667, 0.8333, 0.11], ["Ga", 0.0, 0.0, 0.11], ["Ga", 0.1667, 0.3333, 0.11], ["Ga", 0.3333, 0.6667, 0.11], ["Ga", 0.3333, 0.1667, 0.11], ["Ga", 0.5, 0.5, 0.11], ["Ga", 0.6667, 0.8333, 0.11], ["Ga", 0.5, 0.0, 0.11], ["Ga", 0.6667, 0.3333, 0.11], ["Ga", 0.8333, 0.6667, 0.11], ["Ga", 0.8333, 0.1667, 0.11], ["N", 0.1667, 0.6667, 0.1235], ["N", 0.3333, 1.0, 0.1235], ["N", 0.1667, 0.1667, 0.1235], ["N", 0.3333, 0.5, 0.1235], ["N", 0.5, 0.8333, 0.1235], ["N", 0.5, 0.3333, 0.1235], ["N", 0.6667, 0.6667, 0.1235], ["N", 0.8333, 1.0, 0.1235], ["N", 0.6667, 0.1667, 0.1235], ["N", 0.8333, 0.5, 0.1235], ["N", 0.0, 0.8333, 0.1235], ["N", 1.0, 0.3333, 0.1235], ["Ga", 0.1667, 0.6667, 0.165], ["Ga", 0.3333, 1.0, 0.165], ["Ga", 0.1667, 0.1667, 0.165], ["Ga", 0.3333, 0.5, 0.165], ["Ga", 0.5, 0.8333, 0.165], ["Ga", 0.5, 0.3333, 0.165], ["Ga", 0.6667, 0.6667, 0.165], ["Ga", 0.8333, 1.0, 0.165], ["Ga", 0.6667, 0.1667, 0.165], ["Ga", 0.8333, 0.5, 0.165], ["Ga", 0.0, 0.8333, 0.165], ["Ga", 1.0, 0.3333, 0.165], ["N", 0.0, 0.5, 0.1785], ["N", 0.1667, 0.8333, 0.1785], ["N", 0.0, 0.0, 0.1785], ["N", 0.1667, 0.3333, 0.1785], ["N", 0.3333, 0.6667, 0.1785], ["N", 0.3333, 0.1667, 0.1785], ["N", 0.5, 0.5, 0.1785], ["N", 0.6667, 0.8333, 0.1785], ["N", 0.5, 0.0, 0.1785], ["N", 0.6667, 0.3333, 0.1785], ["N", 0.8333, 0.6667, 0.1785], ["N", 0.8333, 0.1667, 0.1785], ["Ga", 0.0, 0.5, 0.22], ["Ga", 0.1667, 0.8333, 0.22], ["Ga", 0.0, 0.0, 0.22], ["Ga", 0.1667, 0.3333, 0.22], ["Ga", 0.3333, 0.6667, 0.22], ["Ga", 0.3333, 0.1667, 0.22], ["Ga", 0.5, 0.5, 0.22], ["Ga", 0.6667, 0.8333, 0.22], ["Ga", 0.5, 0.0, 0.22], ["Ga", 0.6667, 0.3333, 0.22], ["Ga", 0.8333, 0.6667, 0.22], ["Ga", 0.8333, 0.1667, 0.22], ["N", 0.1667, 0.6667, 0.2335], ["N", 0.3333, 1.0, 0.2335], ["N", 0.1667, 0.1667, 0.2335], ["N", 0.3333, 0.5, 0.2335], ["N", 0.5, 0.8333, 0.2335], ["N", 0.5, 0.3333, 0.2335], ["N", 0.6667, 0.6667, 0.2335], ["N", 0.8333, 1.0, 0.2335], ["N", 0.6667, 0.1667, 0.2335], ["N", 0.8333, 0.5, 0.2335], ["N", 0.0, 0.8333, 0.2335], ["N", 1.0, 0.3333, 0.2335], ["H", 0.3333, 1.0, 0.2551], ["H", 0.1667, 0.1667, 0.2551], ["H", 0.3333, 0.5, 0.2551], ["H", 0.5, 0.8333, 0.2551], ["H", 0.6667, 0.6667, 0.2551], ["H", 0.6667, 0.1667, 0.2551], ["H", 0.8333, 0.5, 0.2551], ["H", 0.0, 0.8333, 0.2551], ["H", 1.0, 0.3333, 0.2551], ["Sc", 0.045, 0.0241, 0.8204], ["Sc", 0.3273, 0.8431, 0.9417], ["O", 0.1624, 0.3407, 0.7853], ["O", 0.6048, 0.3908, 0.7376], ["O", 0.4927, 0.5047, 0.634], ["O", 0.9327, 0.6056, 0.8626], ["Sc", 0.4884, 0.4417, 0.8874], ["O", 0.3627, 0.6906, 0.9579], ["O", 0.6367, 0.573, 0.856], ["O", 0.8694, 0.6144, 0.9141], ["O", 0.134, 0.0258, 0.6901], ["O", 0.2273, 0.115, 0.7978], ["Sc", 0.2776, 0.5314, 0.7659], ["Sc", 0.8077, 0.6877, 0.8795], ["Sc", 0.2621, 0.9266, 0.8853], ["O", 0.2343, 0.8495, 0.8451], ["O", 0.1583, 0.0076, 0.9061], ["O", 0.2909, 0.3224, 0.9044], ["Lu", 0.6652, 0.1716, 0.6612], ["Sc", 0.9788, 0.848, 0.7053], ["O", 0.062, 0.4194, 0.8974], ["Sc", 0.3272, 0.5059, 0.6585], ["O", 0.0236, 0.8458, 0.797], ["Sc", 0.315, 0.2988, 0.7788], ["O", 0.7093, 0.7, 0.7355], ["O", 0.4247, 0.4945, 0.7496], ["Sc", 0.9944, 0.8044, 0.9384], ["Sc", 0.9753, 0.1834, 0.7639], ["Lu", 0.8549, 0.5363, 0.6602], ["O", 0.5187, 0.0071, 0.6339], ["Sc", 0.1517, 0.6565, 0.7016], ["O", 0.961, 0.8654, 0.8532], ["Sc", 0.7931, 0.4057, 0.7481], ["O", 0.8136, 0.8368, 0.6833], ["O", 0.173, 0.7529, 0.9079], ["O", 0.6769, 0.9946, 0.6846], ["O", 0.3538, 0.466, 0.8557], ["O", 0.5266, 0.9224, 0.8142], ["O", 0.8479, 0.2497, 0.7481], ["Sc", 0.8789, 0.8378, 0.7694], ["O", 0.837, 0.6784, 0.9632], ["O", 0.232, 0.6572, 0.7429], ["O", 0.8623, 0.859, 0.9094], ["O", 0.6886, 0.72, 0.7945], ["Lu", 0.4775, 0.84, 0.6619], ["O", 0.1871, 0.853, 0.6324], ["O", 0.9046, 0.9867, 0.7363], ["O", 0.1513, 0.4939, 0.6826], ["O", 0.5311, 0.5162, 0.9631], ["O", 0.6567, 0.5163, 0.6795], ["Sc", 0.1712, 0.3412, 0.8758], ["Sc", 0.011, 0.5702, 0.8975], ["O", 0.8503, 0.1609, 0.9592], ["Sc", 0.0148, 0.3303, 0.9388], ["O", 0.1778, 0.3639, 0.6325], ["O", 0.4936, 0.4251, 0.7996], ["Sc", 0.3989, 0.8679, 0.7388], ["Sc", 0.2263, 0.9965, 0.7654], ["Sc", 0.6328, 0.5478, 0.7698], ["O", 0.0022, 0.1496, 0.9141], ["O", 0.4157, 0.0538, 0.7424], ["Sc", 0.6019, 0.8448, 0.7893], ["Sc", 0.5411, 0.5388, 0.7112], ["O", 0.8505, 0.349, 0.6798], ["Sc", 0.8514, 0.9935, 0.9412], ["O", 0.8151, 0.6636, 0.6318], ["Sc", 0.0654, 0.6758, 0.7671], ["O", 0.8406, 0.1775, 0.6328], ["Sc", 0.9717, 0.3387, 0.7118], ["Sc", 0.1841, 0.0065, 0.6495], ["O", 0.2687, 0.1808, 0.7413], ["Sc", 0.4963, 0.3359, 0.6561], ["Sc", 0.0091, 0.3548, 0.651], ["O", 0.9043, 0.0153, 0.7918], ["O", 0.1632, 0.8341, 0.9618], ["Sc", 0.3246, 0.7948, 0.8132], ["O", 0.9843, 0.5001, 0.6313], ["O", 0.6619, 0.3326, 0.961], ["O", 0.078, 0.159, 0.8531], ["O", 0.672, 0.8446, 0.6338], ["O", 0.3398, 0.1827, 0.6324], ["O", 0.5089, 0.6648, 0.6839], ["Sc", 0.6705, 0.6799, 0.6544], ["O", 0.0528, 0.8367, 0.7438], ["O", 0.405, 0.6588, 0.7978], ["Sc", 0.7153, 0.883, 0.717], ["O", 0.0053, 0.4839, 0.9572], ["O", 0.6028, 0.6092, 0.9109], ["O", 0.3457, 0.1733, 0.9592], ["O", 0.9757, 0.5188, 0.7297], ["O", 0.6743, 0.8409, 0.9606], ["O", 0.3434, 0.8245, 0.6971], ["Sc", 0.525, 0.6663, 0.9435], ["Sc", 0.5065, 0.1749, 0.9375], ["O", 0.0004, 0.2046, 0.6823], ["O", 0.6641, 0.3404, 0.6344], ["O", 0.0182, 0.0081, 0.6318], ["O", 0.1106, 0.3108, 0.7332], ["O", 0.8319, 0.5649, 0.7725], ["O", 0.5662, 0.3419, 0.9098], ["O", 0.5086, 0.1966, 0.6826], ["O", 0.3637, 0.3595, 0.6887], ["O", 0.0124, 0.9913, 0.9601], ["O", 0.5784, 0.8744, 0.7478], ["Lu", 0.8621, 0.0177, 0.657], ["O", 0.1053, 0.6335, 0.8051], ["Sc", 0.0071, 0.0136, 0.885], ["Sc", 0.6881, 0.5034, 0.9392], ["Sc", 0.4478, 0.2129, 0.7206], ["O", 0.2774, 0.8539, 0.7762], ["O", 0.421, 0.9984, 0.9102], ["Sc", 0.196, 0.1803, 0.936], ["Sc", 0.0348, 0.733, 0.8315], ["Sc", 0.5033, 0.5642, 0.827], ["O", 0.3509, 0.6666, 0.6345], ["Sc", 0.1684, 0.2156, 0.7051], ["O", 0.4863, 0.0071, 0.9622], ["O", 0.0103, 0.7064, 0.686], ["O", 0.1655, 0.3176, 0.9601]]}, "structure_after_r2scan": {"lattice_angstrom": [[9.567, 5.524, 0.0], [-9.567, 5.524, 0.0], [0.0, 0.0, 47.231]], "sites_fractional": [["Ga", 0.9989, 0.5032, 0.5932], ["Ga", 0.1678, 0.8334, 0.5947], ["Ga", 0.0013, 0.9999, 0.5931], ["Ga", 0.1676, 0.3347, 0.5936], ["Ga", 0.3325, 0.6664, 0.5951], ["Ga", 0.3342, 0.169, 0.5933], ["Ga", 0.4974, 0.5012, 0.594], ["Ga", 0.664, 0.8352, 0.5943], ["Ga", 0.4981, 0.0008, 0.5952], ["Ga", 0.667, 0.336, 0.5947], ["Ga", 0.8322, 0.669, 0.5934], ["Ga", 0.8316, 0.1676, 0.5933], ["N", 0.1679, 0.6674, 0.5808], ["N", 0.3344, 0.0023, 0.5804], ["N", 0.167, 0.1687, 0.5801], ["N", 0.3328, 0.5014, 0.5803], ["N", 0.4978, 0.8342, 0.5809], ["N", 0.5012, 0.3366, 0.5808], ["N", 0.6637, 0.6684, 0.5806], ["N", 0.8328, 0.0006, 0.5808], ["N", 0.6653, 0.1685, 0.581], ["N", 0.8312, 0.5013, 0.5802], ["N", 0.0001, 0.8329, 0.5802], ["N", 0.9996, 0.3343, 0.5805], ["Ga", 0.1674, 0.6672, 0.5394], ["Ga", 0.3337, 0.0001, 0.5394], ["Ga", 0.1669, 0.1672, 0.539], ["Ga", 0.3334, 0.5006, 0.5391], ["Ga", 0.4995, 0.8335, 0.5396], ["Ga", 0.5004, 0.334, 0.5393], ["Ga", 0.6661, 0.6669, 0.5393], ["Ga", 0.8331, 0.9998, 0.5392], ["Ga", 0.666, 0.1668, 0.5394], ["Ga", 0.8327, 0.5, 0.5391], ["Ga", 0.0003, 0.833, 0.5391], ["Ga", 0.0001, 0.3335, 0.5392], ["N", 0.0, 0.5, 0.5255], ["N", 0.1667, 0.8333, 0.5255], ["N", 0.0, 0.0, 0.5255], ["N", 0.1667, 0.3333, 0.5255], ["N", 0.3333, 0.6667, 0.5255], ["N", 0.3333, 0.1667, 0.5255], ["N", 0.5, 0.5, 0.5255], ["N", 0.6667, 0.8333, 0.5255], ["N", 0.5, 0.0, 0.5255], ["N", 0.6667, 0.3333, 0.5255], ["N", 0.8333, 0.6667, 0.5255], ["N", 0.8333, 0.1667, 0.5255], ["Ga", 0.0, 0.5, 0.4841], ["Ga", 0.1667, 0.8333, 0.4841], ["Ga", 0.0, 0.0, 0.4841], ["Ga", 0.1667, 0.3333, 0.4841], ["Ga", 0.3333, 0.6667, 0.4841], ["Ga", 0.3333, 0.1667, 0.4841], ["Ga", 0.5, 0.5, 0.4841], ["Ga", 0.6667, 0.8333, 0.4841], ["Ga", 0.5, 0.0, 0.4841], ["Ga", 0.6667, 0.3333, 0.4841], ["Ga", 0.8333, 0.6667, 0.4841], ["Ga", 0.8333, 0.1667, 0.4841], ["N", 0.1667, 0.6667, 0.4705], ["N", 0.3333, 1.0, 0.4705], ["N", 0.1667, 0.1667, 0.4705], ["N", 0.3333, 0.5, 0.4705], ["N", 0.5, 0.8333, 0.4705], ["N", 0.5, 0.3333, 0.4705], ["N", 0.6667, 0.6667, 0.4705], ["N", 0.8333, 1.0, 0.4705], ["N", 0.6667, 0.1667, 0.4705], ["N", 0.8333, 0.5, 0.4705], ["N", 0.0, 0.8333, 0.4705], ["N", 1.0, 0.3333, 0.4705], ["Ga", 0.1667, 0.6667, 0.4291], ["Ga", 0.3333, 1.0, 0.4291], ["Ga", 0.1667, 0.1667, 0.4291], ["Ga", 0.3333, 0.5, 0.4291], ["Ga", 0.5, 0.8333, 0.4291], ["Ga", 0.5, 0.3333, 0.4291], ["Ga", 0.6667, 0.6667, 0.4291], ["Ga", 0.8333, 1.0, 0.4291], ["Ga", 0.6667, 0.1667, 0.4291], ["Ga", 0.8333, 0.5, 0.4291], ["Ga", 0.0, 0.8333, 0.4291], ["Ga", 1.0, 0.3333, 0.4291], ["N", 0.0, 0.5, 0.4155], ["N", 0.1667, 0.8333, 0.4155], ["N", 0.0, 0.0, 0.4155], ["N", 0.1667, 0.3333, 0.4155], ["N", 0.3333, 0.6667, 0.4155], ["N", 0.3333, 0.1667, 0.4155], ["N", 0.5, 0.5, 0.4155], ["N", 0.6667, 0.8333, 0.4155], ["N", 0.5, 0.0, 0.4155], ["N", 0.6667, 0.3333, 0.4155], ["N", 0.8333, 0.6667, 0.4155], ["N", 0.8333, 0.1667, 0.4155], ["Ga", 0.0, 0.5, 0.3741], ["Ga", 0.1667, 0.8333, 0.3741], ["Ga", 0.0, 0.0, 0.3741], ["Ga", 0.1667, 0.3333, 0.3741], ["Ga", 0.3333, 0.6667, 0.3741], ["Ga", 0.3333, 0.1667, 0.3741], ["Ga", 0.5, 0.5, 0.3741], ["Ga", 0.6667, 0.8333, 0.3741], ["Ga", 0.5, 0.0, 0.3741], ["Ga", 0.6667, 0.3333, 0.3741], ["Ga", 0.8333, 0.6667, 0.3741], ["Ga", 0.8333, 0.1667, 0.3741], ["N", 0.1667, 0.6667, 0.3605], ["N", 0.3333, 1.0, 0.3605], ["N", 0.1667, 0.1667, 0.3605], ["N", 0.3333, 0.5, 0.3605], ["N", 0.5, 0.8333, 0.3605], ["N", 0.5, 0.3333, 0.3605], ["N", 0.6667, 0.6667, 0.3605], ["N", 0.8333, 1.0, 0.3605], ["N", 0.6667, 0.1667, 0.3605], ["N", 0.8333, 0.5, 0.3605], ["N", 0.0, 0.8333, 0.3605], ["N", 1.0, 0.3333, 0.3605], ["H", 0.3333, 1.0, 0.3389], ["H", 0.1667, 0.1667, 0.3389], ["H", 0.3333, 0.5, 0.3389], ["H", 0.5, 0.8333, 0.3389], ["H", 0.6667, 0.6667, 0.3389], ["H", 0.6667, 0.1667, 0.3389], ["H", 0.8333, 0.5, 0.3389], ["H", 0.0, 0.8333, 0.3389], ["H", 1.0, 0.3333, 0.3389], ["Ga", 0.9991, 0.498, 0.9967], ["Ga", 0.1654, 0.8329, 0.0014], ["Ga", 0.0029, 0.9974, 0.0005], ["Ga", 0.1664, 0.3308, 0.9994], ["Ga", 0.3338, 0.6665, 0.9985], ["Ga", 0.3353, 0.1651, 0.9992], ["Ga", 0.5018, 0.4974, 0.0022], ["Ga", 0.6671, 0.8326, 0.0009], ["Ga", 0.4995, 0.9995, 0.0003], ["Ga", 0.6678, 0.3313, 0.9999], ["Ga", 0.8324, 0.6661, 0.0018], ["Ga", 0.8341, 0.1657, 0.999], ["N", 0.1665, 0.6638, 0.0124], ["N", 0.3328, 0.9996, 0.0141], ["N", 0.1687, 0.1653, 0.0131], ["N", 0.3328, 0.4995, 0.0127], ["N", 0.4996, 0.8321, 0.0134], ["N", 0.5002, 0.3299, 0.014], ["N", 0.6665, 0.6672, 0.0149], ["N", 0.8357, 0.9994, 0.0131], ["N", 0.6684, 0.1649, 0.0132], ["N", 0.8348, 0.4982, 0.0131], ["N", 1.0, 0.8323, 0.0147], ["N", 0.0003, 0.3326, 0.0128], ["Ga", 0.1662, 0.6653, 0.0542], ["Ga", 0.3334, 0.0004, 0.055], ["Ga", 0.1673, 0.1667, 0.0546], ["Ga", 0.3327, 0.5002, 0.0545], ["Ga", 0.4996, 0.833, 0.0548], ["Ga", 0.4999, 0.3323, 0.0551], ["Ga", 0.667, 0.6672, 0.0556], ["Ga", 0.8338, 0.0003, 0.0547], ["Ga", 0.6672, 0.1665, 0.0546], ["Ga", 0.8341, 0.4994, 0.0545], ["Ga", 0.0001, 0.8335, 0.0555], ["Ga", 0.9999, 0.3336, 0.0541], ["N", 0.0, 0.5, 0.0685], ["N", 0.1667, 0.8333, 0.0685], ["N", 0.0, 0.0, 0.0685], ["N", 0.1667, 0.3333, 0.0685], ["N", 0.3333, 0.6667, 0.0685], ["N", 0.3333, 0.1667, 0.0685], ["N", 0.5, 0.5, 0.0685], ["N", 0.6667, 0.8333, 0.0685], ["N", 0.5, 0.0, 0.0685], ["N", 0.6667, 0.3333, 0.0685], ["N", 0.8333, 0.6667, 0.0685], ["N", 0.8333, 0.1667, 0.0685], ["Ga", 0.0, 0.5, 0.11], ["Ga", 0.1667, 0.8333, 0.11], ["Ga", 0.0, 0.0, 0.11], ["Ga", 0.1667, 0.3333, 0.11], ["Ga", 0.3333, 0.6667, 0.11], ["Ga", 0.3333, 0.1667, 0.11], ["Ga", 0.5, 0.5, 0.11], ["Ga", 0.6667, 0.8333, 0.11], ["Ga", 0.5, 0.0, 0.11], ["Ga", 0.6667, 0.3333, 0.11], ["Ga", 0.8333, 0.6667, 0.11], ["Ga", 0.8333, 0.1667, 0.11], ["N", 0.1667, 0.6667, 0.1235], ["N", 0.3333, 1.0, 0.1235], ["N", 0.1667, 0.1667, 0.1235], ["N", 0.3333, 0.5, 0.1235], ["N", 0.5, 0.8333, 0.1235], ["N", 0.5, 0.3333, 0.1235], ["N", 0.6667, 0.6667, 0.1235], ["N", 0.8333, 1.0, 0.1235], ["N", 0.6667, 0.1667, 0.1235], ["N", 0.8333, 0.5, 0.1235], ["N", 0.0, 0.8333, 0.1235], ["N", 1.0, 0.3333, 0.1235], ["Ga", 0.1667, 0.6667, 0.165], ["Ga", 0.3333, 1.0, 0.165], ["Ga", 0.1667, 0.1667, 0.165], ["Ga", 0.3333, 0.5, 0.165], ["Ga", 0.5, 0.8333, 0.165], ["Ga", 0.5, 0.3333, 0.165], ["Ga", 0.6667, 0.6667, 0.165], ["Ga", 0.8333, 1.0, 0.165], ["Ga", 0.6667, 0.1667, 0.165], ["Ga", 0.8333, 0.5, 0.165], ["Ga", 0.0, 0.8333, 0.165], ["Ga", 1.0, 0.3333, 0.165], ["N", 0.0, 0.5, 0.1785], ["N", 0.1667, 0.8333, 0.1785], ["N", 0.0, 0.0, 0.1785], ["N", 0.1667, 0.3333, 0.1785], ["N", 0.3333, 0.6667, 0.1785], ["N", 0.3333, 0.1667, 0.1785], ["N", 0.5, 0.5, 0.1785], ["N", 0.6667, 0.8333, 0.1785], ["N", 0.5, 0.0, 0.1785], ["N", 0.6667, 0.3333, 0.1785], ["N", 0.8333, 0.6667, 0.1785], ["N", 0.8333, 0.1667, 0.1785], ["Ga", 0.0, 0.5, 0.22], ["Ga", 0.1667, 0.8333, 0.22], ["Ga", 0.0, 0.0, 0.22], ["Ga", 0.1667, 0.3333, 0.22], ["Ga", 0.3333, 0.6667, 0.22], ["Ga", 0.3333, 0.1667, 0.22], ["Ga", 0.5, 0.5, 0.22], ["Ga", 0.6667, 0.8333, 0.22], ["Ga", 0.5, 0.0, 0.22], ["Ga", 0.6667, 0.3333, 0.22], ["Ga", 0.8333, 0.6667, 0.22], ["Ga", 0.8333, 0.1667, 0.22], ["N", 0.1667, 0.6667, 0.2335], ["N", 0.3333, 1.0, 0.2335], ["N", 0.1667, 0.1667, 0.2335], ["N", 0.3333, 0.5, 0.2335], ["N", 0.5, 0.8333, 0.2335], ["N", 0.5, 0.3333, 0.2335], ["N", 0.6667, 0.6667, 0.2335], ["N", 0.8333, 1.0, 0.2335], ["N", 0.6667, 0.1667, 0.2335], ["N", 0.8333, 0.5, 0.2335], ["N", 0.0, 0.8333, 0.2335], ["N", 1.0, 0.3333, 0.2335], ["H", 0.3333, 1.0, 0.2551], ["H", 0.1667, 0.1667, 0.2551], ["H", 0.3333, 0.5, 0.2551], ["H", 0.5, 0.8333, 0.2551], ["H", 0.6667, 0.6667, 0.2551], ["H", 0.6667, 0.1667, 0.2551], ["H", 0.8333, 0.5, 0.2551], ["H", 0.0, 0.8333, 0.2551], ["H", 1.0, 0.3333, 0.2551], ["Sc", 0.0363, 0.014, 0.821], ["Sc", 0.3156, 0.8362, 0.9416], ["O", 0.1492, 0.3221, 0.7859], ["O", 0.5895, 0.3777, 0.7381], ["O", 0.4871, 0.4981, 0.6342], ["O", 0.9125, 0.5923, 0.8626], ["Sc", 0.4749, 0.4323, 0.8874], ["O", 0.3564, 0.6868, 0.9581], ["O", 0.6209, 0.5655, 0.8564], ["O", 0.8557, 0.6044, 0.9142], ["O", 0.1247, 0.0198, 0.6906], ["O", 0.2206, 0.1009, 0.7992], ["Sc", 0.2551, 0.5071, 0.7633], ["Sc", 0.7923, 0.6785, 0.88], ["Sc", 0.2438, 0.915, 0.8851], ["O", 0.2136, 0.828, 0.8455], ["O", 0.1452, 0.9996, 0.9064], ["O", 0.2789, 0.3151, 0.9046], ["Lu", 0.6581, 0.1647, 0.6614], ["Sc", 0.9693, 0.838, 0.7051], ["O", 0.0506, 0.4126, 0.8977], ["Sc", 0.3206, 0.4996, 0.6581], ["O", 0.0078, 0.8345, 0.7974], ["Sc", 0.3041, 0.2844, 0.7802], ["O", 0.6957, 0.692, 0.7363], ["O", 0.4127, 0.4812, 0.7497], ["Sc", 0.9877, 0.7953, 0.9379], ["Sc", 0.9631, 0.171, 0.7642], ["Lu", 0.8467, 0.5285, 0.66], ["O", 0.5123, 0.0007, 0.634], ["Sc", 0.1416, 0.644, 0.7011], ["O", 0.9501, 0.8555, 0.8539], ["Sc", 0.7773, 0.3928, 0.7485], ["O", 0.804, 0.8294, 0.684], ["O", 0.1505, 0.7458, 0.9091], ["O", 0.6674, 0.9881, 0.6847], ["O", 0.3387, 0.4572, 0.8561], ["O", 0.5045, 0.8976, 0.8151], ["O", 0.8365, 0.2403, 0.7488], ["Sc", 0.8637, 0.8307, 0.77], ["O", 0.8315, 0.6708, 0.9633], ["O", 0.2171, 0.6457, 0.7422], ["O", 0.851, 0.8506, 0.9099], ["O", 0.6724, 0.7092, 0.7948], ["Lu", 0.4706, 0.8326, 0.6618], ["O", 0.1786, 0.8477, 0.6328], ["O", 0.8891, 0.9824, 0.7374], ["O", 0.1454, 0.4825, 0.6829], ["O", 0.5244, 0.5124, 0.9636], ["O", 0.6505, 0.51, 0.6798], ["Sc", 0.1568, 0.3311, 0.8761], ["Sc", 0.9948, 0.56, 0.897], ["O", 0.8448, 0.1547, 0.9597], ["Sc", 0.0064, 0.3244, 0.9391], ["O", 0.1711, 0.3551, 0.6328], ["O", 0.4823, 0.4143, 0.8006], ["Sc", 0.382, 0.8561, 0.7383], ["Sc", 0.2109, 0.9839, 0.7655], ["Sc", 0.6186, 0.5363, 0.7702], ["O", 0.9931, 0.1428, 0.9142], ["O", 0.3952, 0.0413, 0.7416], ["Sc", 0.5734, 0.8212, 0.7885], ["Sc", 0.5323, 0.5301, 0.7115], ["O", 0.8431, 0.3425, 0.6799], ["Sc", 0.844, 0.9871, 0.9414], ["O", 0.8093, 0.6586, 0.632], ["Sc", 0.0474, 0.6626, 0.7662], ["O", 0.8345, 0.1699, 0.6332], ["Sc", 0.9575, 0.3277, 0.7125], ["Sc", 0.1783, 0.002, 0.65], ["O", 0.2503, 0.1697, 0.7423], ["Sc", 0.4902, 0.3291, 0.6562], ["Sc", 0.0027, 0.3469, 0.6515], ["O", 0.8988, 0.0084, 0.7927], ["O", 0.1561, 0.8301, 0.9624], ["Sc", 0.3013, 0.7729, 0.8128], ["O", 0.9803, 0.4937, 0.6318], ["O", 0.6524, 0.3253, 0.9611], ["O", 0.0689, 0.1492, 0.8536], ["O", 0.6661, 0.8384, 0.634], ["O", 0.3336, 0.177, 0.6326], ["O", 0.5005, 0.6562, 0.684], ["Sc", 0.6635, 0.6731, 0.6546], ["O", 0.0352, 0.8268, 0.7443], ["O", 0.3808, 0.6384, 0.7965], ["Sc", 0.702, 0.8752, 0.7172], ["O", 0.9981, 0.4769, 0.9581], ["O", 0.5924, 0.6007, 0.9111], ["O", 0.3371, 0.1668, 0.9594], ["O", 0.9607, 0.507, 0.7301], ["O", 0.6687, 0.8335, 0.9609], ["O", 0.3324, 0.8118, 0.6966], ["Sc", 0.5174, 0.6604, 0.9436], ["Sc", 0.4963, 0.1674, 0.9374], ["O", 0.9892, 0.1951, 0.6835], ["O", 0.6587, 0.3351, 0.6346], ["O", 0.0126, 0.0037, 0.6322], ["O", 0.1047, 0.3132, 0.7339], ["O", 0.8167, 0.5522, 0.7727], ["O", 0.5539, 0.3339, 0.91], ["O", 0.5017, 0.19, 0.6829], ["O", 0.3571, 0.3474, 0.6897], ["O", 0.0054, 0.9856, 0.9603], ["O", 0.5607, 0.8624, 0.7473], ["Lu", 0.8558, 0.0103, 0.6574], ["O", 0.084, 0.6181, 0.8045], ["Sc", 0.9937, 0.0047, 0.8852], ["Sc", 0.6775, 0.4962, 0.9395], ["Sc", 0.4297, 0.203, 0.7201], ["O", 0.2615, 0.8401, 0.776], ["O", 0.4038, 0.9894, 0.9098], ["Sc", 0.1859, 0.1724, 0.9362], ["Sc", 0.0148, 0.7178, 0.8312], ["Sc", 0.4867, 0.5535, 0.8272], ["O", 0.3456, 0.66, 0.6344], ["Sc", 0.1587, 0.2102, 0.7059], ["O", 0.4764, 0.9998, 0.9619], ["O", 0.0003, 0.6961, 0.6864], ["O", 0.1572, 0.3107, 0.9604]]}, "definitions": "The barrier for holes is the channel's valence edge less the insulator's, and that for electrons is the insulator's conduction edge less the channel's. By our own rule, the glass's valence edge passes over one filled level for every 20 anions, which in oxides usually puts it 0.2 to 0.7 eV under the highest, and with nitrogen can put it further. Its conduction edge passes over up to as many empty levels that are spread over fewer than ten atoms.", "run_times": ["r²SCAN and HSE06 on the channel's crystal (4 atoms): 11 s on 16 vCPUs (Intel Xeon).", "melt, quench and vibrations of the glass with PET-MAD, 6 runs (105 atoms): 1,965 to 2,564 s each on 4 vCPUs (AMD EPYC).", "r²SCAN relaxation of the glass in the DFT code, 6 runs (105 atoms): 115 to 315 s each on 16 vCPUs (AMD EPYC).", "levels of the glass in the DFT code, once with HSE06 and twice with dielectric-dependent PBE0, 6 runs (105 atoms): 266 to 938 s each on 16 vCPUs (AMD EPYC, Intel Xeon).", "melt and quench of the insulator on the channel with PET-MAD, 10 runs (287 atoms): 831 to 2,193 s each on 16 vCPUs (AMD EPYC, Intel Xeon).", "r²SCAN relaxation of the stack in the DFT code, 10 runs (377 atoms): 356 to 1,057 s each on 16 vCPUs (AMD EPYC, Intel Xeon)."]}